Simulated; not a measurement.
{"material": "Ta₅Si₃ on 6H-SiC(000-1)", "family": "contacts to silicon carbide", "design": {"semiconductor": "6H-SiC", "face": "(000-1)", "contact": "Ta5Si3"}, "name": "Ta₅Si₃ on 6H-SiC(000-1)", "semiconductor": "6H-SiC", "semiconductor_face": "(000-1)", "contact": "Ta5Si3", "contact_structure": "relaxed from COD 1528331", "contact_space_group": "I4/mcm", "spin": "none, so any magnetic order is left out", "terminating_element": null, "segregated_element": null, "method": "Periodic cells of alternating semiconductor and contact, each with two interfaces and its own orientation of the contact, which takes the strain. The learned potential PET-MAD chose each cell's endings and arrangement. Our DFT code then relaxed all but the semiconductor's middle in r²SCAN (PAW, 480 eV). A barrier joins r²SCAN's Fermi level to the bulk's HSE06 band edges through the electrostatic potential in that middle, with spin–orbit coupling in the valence edge. It is the named face's, and the interface energy is the mean of that face's and the opposite one's. The interface energy is against the bulk semiconductor and the strained contact, whose strain energy is the learned potential's, at the chemical potentials given, which are in the middle of any range that is left free, and against the pure element for any added atoms. That with no reservoir has each cell at the potentials that favour it least, of those that the two crystals allow. A relaxation has settled once its forces are under 0.12 eV/Å and the next step promises under 0.03 eV, or once they are under 0.35 eV/Å and two steps have gained under 0.03 eV.", "check_against_measurements": {"summary": "This method failed its comparison with measurements on such contacts. Against 8 published barriers of cleanly laid or reacted contacts on bare 6H-SiC, it was 0.39 eV off (root mean square), and 0.18 eV too high on average. Seven more, on oxygen-covered 3C-SiC, were 0.71 eV too low. Over all 15, the difference between two contacts was 0.51 eV off, which is worse than the 0.41 eV of predicting none, and had the right sign in only 12 of 23 pairs that differ by 0.2 eV or more. Most compounds, and interface energies, are unchecked. The calculated gaps are 0.11 to 0.14 eV under the measured ones in Hara's thesis (Kyoto University). So these values are this method's, and aren't known to be a real contact's.", "properties": {}}, "notes": ["with one cell, the barrier is that of the arrangement found, and another search could give a different one", "on this polar face the barrier is rough, as the potential's slope in the semiconductor's middle is followed in a straight line to the face", "every interface is clean and at 0 K; the search lets the outer 3 to 4 Å of each crystal mix, which for a reactive metal can take up most or all of the contact, as that may be only 11 Å thick", "the search is short and can miss the lowest arrangement, and the barriers have no image lowering or band bending", "the k-mesh is shifted to leave out the zone's centre, so states at a band's very edge aren't sampled; a negative barrier means that the Fermi level lies in the band, and its size is rough", "VASP supplied the band edges' small steps from the k-mesh to the true extrema, and the spin–orbit shift", "the search could add or remove outer atoms, so the element that meets the contact needn't be the one that usually ends this face"], "electron_barrier_eV": 1.35, "hole_barrier_eV": 1.56, "hse06_band_gap_eV": 2.91, "interface_energy_J_per_m2": 2.59, "interface_energy_with_no_reservoir_J_per_m2": 2.66, "values_are": "means over the cells", "cells_without_a_result": 0, "barrier_standard_error_eV": 0.27, "barrier_standard_error_is": "from the 0.27 eV by which such a contact's cells usually scatter", "chemical_potentials_against_the_elements_eV": {"Si": -0.36, "C": -0.36, "Ta": -0.86}, "cells": [{"contact_face": "(103)", "contact_strains_percent": [-5.7, -6.9], "area_angstrom2": 65.6, "formula": "C72Si97Ta39", "electron_barrier_eV": 1.35, "hole_barrier_eV": 1.56, "interface_energy_J_per_m2": 2.59, "rough_electron_barrier_at_the_opposite_face_eV": 1.15, "k_mesh": [4, 4, 1], "largest_force_eV_per_angstrom": 0.11, "relaxation_settled": true, "thickest_mixed_layer_angstrom": 0.0, "contact_atoms": 63, "contact_atoms_over_3.6_angstrom_from_the_semiconductors": 46, "structure_from_the_learned_potential": {"lattice_angstrom": [[-3.077, 5.329, 0.0], [-7.692, -7.993, 0.0], [2.661, 2.145, 37.63]], "species": ["Ta", "Ta", "Si", "Ta", "Ta", "Si", "Ta", "Si", "Ta", "Ta", "Si", "Ta", "Ta", "Si", "Si", "Ta", "Si", "Si", "Si", "Si", "Si", "Si", "Si", "Si", "Si", "C", "C", "C", "C", "C", "C", "C", "C", "Si", "Si", "Si", "Si", "Si", "Si", "Si", "Si", "C", "C", "C", "C", "C", "C", "C", "C", "Si", "Si", "Si", "Si", "Si", "Si", "Si", "Si", "C", "C", "C", "C", "C", "C", "C", "C", "Si", "Si", "Si", "Si", "Si", "Si", "Si", "Si", "C", "C", "C", "C", "C", "C", "C", "C", "Si", "Si", "Si", "Si", "Si", "Si", "Si", "Si", "C", "C", "C", "C", "C", "C", "C", "C", "Si", "Si", "Si", "Si", "Si", "Si", "Si", "Si", "C", "C", "C", "C", "C", "C", "C", "C", "Si", "Si", "Si", "Si", "Si", "Si", "Si", "Si", "C", "C", "C", "C", "C", "C", "C", "C", "Si", "Si", "Si", "Si", "Si", "Si", "Si", "Si", "C", "C", "C", "C", "C", "C", "C", "C", "Si", "Si", "Si", "Si", "Si", "Si", "Si", "Si", "C", "C", "C", "C", "C", "C", "C", "C", "Ta", "Si", "Ta", "Si", "Ta", "Si", "Ta", "Ta", "Si", "Ta", "Ta", "Si", "Ta", "Si", "Ta", "Ta", "Ta", "Si", "Ta", "Si", "Ta", "Si", "Ta", "Ta", "Ta", "Si", "Ta", "Si", "Ta", "Si", "Ta", "Ta", "Ta", "Si", "Ta", "Si", "Ta", "Si", "Ta", "Ta", "Ta", "Si", "Ta", "Si", "Ta", "Si", "Ta"], "cartesian_positions_angstrom": [[-2.837, -1.163, -15.552], [-4.663, -3.358, -15.238], [-3.392, 1.178, -15.126], [-9.393, -2.545, -14.838], [-5.389, -0.318, -14.765], [-7.91, -0.518, -14.703], [-7.137, -4.706, -14.289], [-3.828, 4.493, -14.06], [-2.088, 2.737, -13.764], [-4.933, 2.301, -13.388], [-4.101, -1.966, -13.155], [-6.655, -2.16, -12.979], [-2.697, 0.17, -12.838], [-7.856, -6.753, -12.858], [-8.752, -3.365, -12.543], [-4.49, -4.418, -12.447], [-5.204, -0.017, -12.255], [-1.601, -0.843, -10.493], [-6.193, -3.528, -10.493], [-7.679, -0.969, -10.482], [-3.074, 1.759, -10.468], [-7.675, -6.284, -10.41], [-6.085, 1.82, -10.394], [-9.232, -3.578, -10.324], [-4.602, -0.848, -10.195], [-4.604, -4.444, -9.91], [-3.121, 3.561, -9.839], [-7.672, -4.486, -9.795], [-1.538, 0.903, -9.748], [-6.15, -1.792, -9.734], [-9.209, -1.792, -9.742], [-3.071, -1.762, -9.724], [-4.594, 0.943, -9.651], [-4.61, -4.441, -7.942], [-3.094, 3.558, -7.907], [-7.686, -4.456, -7.894], [-1.544, 0.894, -7.873], [-9.224, -1.78, -7.868], [-6.161, -1.788, -7.852], [-3.069, -1.769, -7.84], [-4.607, 0.913, -7.805], [-6.138, -5.326, -7.276], [-4.613, -2.678, -7.264], [-1.547, 2.674, -7.268], [-6.165, 0.002, -7.26], [-3.078, 5.33, -7.261], [-7.693, -2.681, -7.251], [-4.612, 2.686, -7.218], [-3.074, 0.005, -7.222], [-7.692, -2.672, -5.354], [-6.161, 0.001, -5.353], [-4.611, 2.674, -5.334], [-6.146, -5.326, -5.365], [-4.614, -2.672, -5.356], [-3.074, 0.002, -5.338], [-9.231, -5.325, -5.362], [0.001, 0.001, -5.359], [-9.228, -1.775, -4.729], [-4.617, -4.442, -4.721], [-3.08, -1.777, -4.717], [-7.688, -4.446, -4.727], [-6.153, -1.779, -4.728], [-4.618, 0.889, -4.72], [-3.072, 3.557, -4.717], [-1.536, 0.891, -4.721], [-9.23, -1.776, -2.831], [-4.615, -4.441, -2.831], [-3.077, -1.776, -2.831], [-7.692, -4.441, -2.831], [-6.153, -1.776, -2.831], [-4.615, 0.888, -2.831], [-3.077, 3.553, -2.831], [-1.538, 0.888, -2.831], [-7.692, -6.217, -2.204], [-6.153, -3.553, -2.204], [-4.615, -0.888, -2.204], [-9.23, -3.553, -2.204], [-7.692, -0.888, -2.204], [-6.153, 1.776, -2.204], [-1.538, -0.888, -2.204], [-3.077, 1.776, -2.204], [-7.692, -6.217, -0.317], [-6.153, -3.553, -0.317], [-4.615, -0.888, -0.317], [-9.23, -3.553, -0.317], [-7.692, -0.888, -0.317], [-6.153, 1.776, -0.317], [-1.538, -0.888, -0.317], [-3.077, 1.776, -0.317], [-7.692, -2.664, 0.307], [-6.153, 0.0, 0.307], [-4.615, 2.664, 0.307], [-6.153, -5.329, 0.307], [-4.615, -2.664, 0.307], [-3.077, 0.0, 0.307], [-9.23, -5.329, 0.307], [0.0, 0.0, 0.307], [-7.692, -2.664, 2.2], [-6.153, 0.0, 2.2], [-4.615, 2.664, 2.2], [-6.153, -5.329, 2.2], [-4.615, -2.664, 2.2], [-3.077, 0.0, 2.2], [-9.23, -5.329, 2.2], [0.0, 0.0, 2.2], [-7.692, -6.217, 2.831], [-6.153, -3.553, 2.831], [-4.615, -0.888, 2.831], [-9.23, -3.553, 2.831], [-7.692, -0.888, 2.831], [-6.153, 1.776, 2.831], [-1.538, -0.888, 2.831], [-3.077, 1.776, 2.831], [-7.69, -6.219, 4.716], [-6.148, -3.551, 4.722], [-4.618, -0.89, 4.722], [-9.226, -3.55, 4.717], [-7.694, -0.889, 4.724], [-6.156, 1.773, 4.725], [-1.542, -0.896, 4.711], [-3.077, 1.772, 4.718], [-9.233, -1.775, 5.358], [-4.616, -4.448, 5.364], [-3.082, -1.778, 5.35], [-7.684, -4.44, 5.339], [-6.157, -1.774, 5.36], [-4.618, 0.884, 5.35], [-3.074, 3.555, 5.331], [-1.535, 0.876, 5.331], [-1.531, 0.86, 7.209], [-3.075, 3.554, 7.211], [-7.681, -4.442, 7.218], [-4.611, 0.892, 7.24], [-3.081, -1.775, 7.244], [-6.163, -1.773, 7.254], [-9.242, -1.774, 7.251], [-4.62, -4.452, 7.261], [-9.219, -5.355, 7.77], [-4.602, 2.672, 7.825], [-4.636, -2.678, 7.86], [-3.07, 0.012, 7.861], [-7.708, -2.668, 7.863], [-10.764, -2.673, 7.884], [-6.163, -5.33, 7.901], [-6.152, 0.003, 7.912], [-1.537, 2.632, 9.619], [-4.544, 2.701, 9.71], [-4.631, -2.678, 9.752], [-7.735, -2.706, 9.754], [-3.041, 0.043, 9.769], [-6.232, -5.314, 9.826], [-6.102, 0.039, 9.835], [-10.739, -2.698, 9.816], [-3.052, -1.767, 10.199], [-2.987, 3.501, 10.356], [-4.572, 0.968, 10.379], [-7.794, -4.464, 10.412], [-6.178, -1.809, 10.426], [-1.499, 0.874, 10.474], [-4.643, -4.449, 10.492], [-9.23, -1.757, 10.488], [-7.629, -0.938, 11.973], [-3.312, -1.938, 11.998], [-1.689, 2.532, 12.178], [-4.21, 1.344, 12.245], [-5.376, -3.211, 12.402], [-7.875, -3.527, 12.476], [-10.1, -2.298, 12.667], [-2.234, -0.059, 13.14], [-3.574, 3.519, 13.467], [-4.881, -0.655, 13.744], [-6.612, -5.077, 14.047], [-7.176, 0.493, 14.153], [-5.694, 2.521, 14.232], [-0.911, 1.459, 14.457], [-7.343, -2.015, 14.61], [-9.167, -4.2, 14.912], [-3.241, 1.656, 15.38], [-9.704, -1.886, 15.395], [-4.878, -2.944, 15.787], [-3.393, -0.879, 15.856], [-0.887, -0.673, 15.91], [-7.133, -3.931, 16.311], [-5.661, 0.232, 16.352], [-8.451, -0.237, 16.743], [-8.139, -6.049, 17.141], [-6.712, -1.875, 17.206], [-5.226, 2.835, 17.511], [-2.705, 3.069, 17.597], [-8.948, -2.852, 17.724], [-4.124, -3.939, 18.079], [-2.874, 0.552, 18.063], [-4.672, -1.612, 18.51], [-6.466, -3.77, 18.956], [-5.215, 0.715, 18.952], [-0.392, -0.369, 19.266], [-6.631, -6.288, 19.404], [-7.186, -0.728, 19.511], [-2.636, -1.355, 19.809], [-8.886, -5.162, 19.855], [-3.965, 2.344, 20.264], [-3.677, -3.453, 20.689], [-2.201, 0.698, 20.66], [-8.453, -2.537, 21.107], [-5.942, -2.334, 21.182], [-4.459, -0.275, 21.256], [-2.715, 3.998, 21.592], [-6.096, -4.863, 21.638]]}, "structure_relaxed_in_r2scan": {"lattice_angstrom": [[-3.077, 5.329, 0.0], [-7.692, -7.993, 0.0], [2.705, 2.118, 37.745]], "species": ["Ta", "Ta", "Si", "Ta", "Ta", "Si", "Ta", "Si", "Ta", "Ta", "Si", "Ta", "Ta", "Si", "Si", "Ta", "Si", "Si", "Si", "Si", "Si", "Si", "Si", "Si", "Si", "C", "C", "C", "C", "C", "C", "C", "C", "Si", "Si", "Si", "Si", "Si", "Si", "Si", "Si", "C", "C", "C", "C", "C", "C", "C", "C", "Si", "Si", "Si", "Si", "Si", "Si", "Si", "Si", "C", "C", "C", "C", "C", "C", "C", "C", "Si", "Si", "Si", "Si", "Si", "Si", "Si", "Si", "C", "C", "C", "C", "C", "C", "C", "C", "Si", "Si", "Si", "Si", "Si", "Si", "Si", "Si", "C", "C", "C", "C", "C", "C", "C", "C", "Si", "Si", "Si", "Si", "Si", "Si", "Si", "Si", "C", "C", "C", "C", "C", "C", "C", "C", "Si", "Si", "Si", "Si", "Si", "Si", "Si", "Si", "C", "C", "C", "C", "C", "C", "C", "C", "Si", "Si", "Si", "Si", "Si", "Si", "Si", "Si", "C", "C", "C", "C", "C", "C", "C", "C", "Si", "Si", "Si", "Si", "Si", "Si", "Si", "Si", "C", "C", "C", "C", "C", "C", "C", "C", "Ta", "Si", "Ta", "Si", "Ta", "Si", "Ta", "Ta", "Si", "Ta", "Ta", "Si", "Ta", "Si", "Ta", "Ta", "Ta", "Si", "Ta", "Si", "Ta", "Si", "Ta", "Ta", "Ta", "Si", "Ta", "Si", "Ta", "Si", "Ta", "Ta", "Ta", "Si", "Ta", "Si", "Ta", "Si", "Ta", "Ta", "Ta", "Si", "Ta", "Si", "Ta", "Si", "Ta"], "cartesian_positions_angstrom": [[-2.853, -1.156, -15.575], [-4.694, -3.372, -15.24], [-3.406, 1.18, -15.168], [-9.42, -2.548, -14.896], [-5.422, -0.321, -14.787], [-7.951, -0.528, -14.662], [-7.162, -4.656, -14.343], [-3.812, 4.496, -14.036], [-2.076, 2.734, -13.826], [-4.946, 2.297, -13.42], [-4.11, -1.974, -13.152], [-6.66, -2.162, -12.979], [-2.705, 0.152, -12.892], [-7.843, -6.726, -12.816], [-8.783, -3.341, -12.562], [-4.457, -4.451, -12.418], [-5.189, -0.022, -12.277], [-1.605, -0.811, -10.518], [-6.193, -3.535, -10.484], [-7.691, -0.992, -10.473], [-3.049, 1.75, -10.5], [-7.665, -6.279, -10.407], [-6.085, 1.812, -10.354], [-9.239, -3.582, -10.34], [-4.603, -0.848, -10.216], [-4.602, -4.458, -9.904], [-3.125, 3.554, -9.849], [-7.671, -4.478, -9.789], [-1.522, 0.916, -9.726], [-6.146, -1.795, -9.733], [-9.211, -1.803, -9.729], [-3.072, -1.764, -9.731], [-4.584, 0.938, -9.664], [-4.608, -4.447, -7.921], [-3.093, 3.558, -7.919], [-7.683, -4.456, -7.89], [-1.533, 0.901, -7.87], [-9.223, -1.785, -7.863], [-6.16, -1.794, -7.853], [-3.065, -1.769, -7.847], [-4.6, 0.917, -7.816], [-6.136, -5.329, -7.266], [-4.609, -2.678, -7.261], [-1.544, 2.68, -7.26], [-6.155, 0.0, -7.262], [-3.074, 5.328, -7.251], [-7.687, -2.68, -7.242], [-4.609, 2.686, -7.217], [-3.069, 0.006, -7.225], [-7.69, -2.672, -5.352], [-6.158, 0.001, -5.355], [-4.608, 2.677, -5.337], [-6.147, -5.327, -5.36], [-4.613, -2.672, -5.355], [-3.072, 0.003, -5.342], [-9.233, -5.322, -5.361], [0.001, -0.002, -5.357], [-9.228, -1.776, -4.725], [-4.614, -4.442, -4.72], [-3.08, -1.776, -4.717], [-7.689, -4.446, -4.723], [-6.151, -1.778, -4.726], [-4.618, 0.89, -4.721], [-3.072, 3.557, -4.712], [-1.536, 0.892, -4.72], [-9.23, -1.776, -2.831], [-4.615, -4.441, -2.831], [-3.077, -1.776, -2.831], [-7.692, -4.441, -2.831], [-6.153, -1.776, -2.831], [-4.615, 0.888, -2.831], [-3.077, 3.553, -2.831], [-1.538, 0.888, -2.831], [-7.692, -6.217, -2.204], [-6.153, -3.553, -2.204], [-4.615, -0.888, -2.204], [-9.23, -3.553, -2.204], [-7.692, -0.888, -2.204], [-6.153, 1.776, -2.204], [-1.538, -0.888, -2.204], [-3.077, 1.776, -2.204], [-7.692, -6.217, -0.317], [-6.153, -3.553, -0.317], [-4.615, -0.888, -0.317], [-9.23, -3.553, -0.317], [-7.692, -0.888, -0.317], [-6.153, 1.776, -0.317], [-1.538, -0.888, -0.317], [-3.077, 1.776, -0.317], [-7.692, -2.664, 0.307], [-6.153, 0.0, 0.307], [-4.615, 2.664, 0.307], [-6.153, -5.329, 0.307], [-4.615, -2.664, 0.307], [-3.077, 0.0, 0.307], [-9.23, -5.329, 0.307], [0.0, 0.0, 0.307], [-7.692, -2.664, 2.2], [-6.153, 0.0, 2.2], [-4.615, 2.664, 2.2], [-6.153, -5.329, 2.2], [-4.615, -2.664, 2.2], [-3.077, 0.0, 2.2], [-9.23, -5.329, 2.2], [0.0, 0.0, 2.2], [-7.692, -6.217, 2.831], [-6.153, -3.553, 2.831], [-4.615, -0.888, 2.831], [-9.23, -3.553, 2.831], [-7.692, -0.888, 2.831], [-6.153, 1.776, 2.831], [-1.538, -0.888, 2.831], [-3.077, 1.776, 2.831], [-7.693, -6.215, 4.717], [-6.15, -3.547, 4.723], [-4.62, -0.885, 4.722], [-9.231, -3.547, 4.719], [-7.696, -0.886, 4.724], [-6.158, 1.778, 4.724], [-1.543, -0.889, 4.713], [-3.079, 1.778, 4.72], [-9.235, -1.77, 5.355], [-4.617, -4.443, 5.36], [-3.083, -1.773, 5.348], [-7.686, -4.434, 5.338], [-6.158, -1.769, 5.358], [-4.621, 0.89, 5.347], [-3.078, 3.561, 5.336], [-1.536, 0.883, 5.333], [-1.532, 0.876, 7.216], [-3.079, 3.567, 7.22], [-7.684, -4.435, 7.22], [-4.615, 0.901, 7.238], [-3.084, -1.766, 7.241], [-6.166, -1.768, 7.252], [-9.248, -1.769, 7.251], [-4.623, -4.446, 7.256], [-9.22, -5.335, 7.777], [-4.609, 2.68, 7.834], [-4.636, -2.673, 7.858], [-3.078, 0.021, 7.849], [-7.711, -2.659, 7.861], [-10.766, -2.659, 7.89], [-6.162, -5.323, 7.901], [-6.154, 0.01, 7.906], [-1.552, 2.659, 9.626], [-4.561, 2.702, 9.726], [-4.63, -2.668, 9.744], [-7.737, -2.697, 9.751], [-3.052, 0.057, 9.753], [-6.234, -5.314, 9.824], [-6.105, 0.035, 9.824], [-10.761, -2.676, 9.832], [-3.07, -1.752, 10.213], [-3.008, 3.519, 10.361], [-4.586, 0.958, 10.406], [-7.784, -4.448, 10.412], [-6.181, -1.808, 10.42], [-1.527, 0.904, 10.423], [-4.64, -4.452, 10.508], [-9.228, -1.745, 10.496], [-7.617, -0.945, 12.002], [-3.33, -1.895, 12.017], [-1.66, 2.485, 12.205], [-4.211, 1.293, 12.284], [-5.315, -3.274, 12.419], [-7.825, -3.576, 12.478], [-10.024, -2.348, 12.744], [-2.193, -0.09, 13.217], [-3.531, 3.459, 13.49], [-4.841, -0.696, 13.826], [-6.545, -5.095, 14.112], [-7.13, 0.475, 14.185], [-5.661, 2.486, 14.214], [-0.872, 1.449, 14.495], [-7.304, -2.022, 14.628], [-9.129, -4.223, 14.975], [-3.21, 1.632, 15.442], [-9.661, -1.903, 15.449], [-4.838, -2.966, 15.808], [-3.333, -0.91, 15.913], [-0.837, -0.688, 15.96], [-7.098, -3.955, 16.365], [-5.614, 0.22, 16.382], [-8.415, -0.258, 16.806], [-8.106, -6.081, 17.221], [-6.665, -1.893, 17.247], [-5.192, 2.82, 17.59], [-2.676, 3.054, 17.65], [-8.914, -2.87, 17.777], [-4.102, -3.95, 18.137], [-2.833, 0.536, 18.121], [-4.642, -1.627, 18.576], [-6.45, -3.792, 19.033], [-5.183, 0.693, 19.022], [-0.362, -0.388, 19.347], [-6.602, -6.312, 19.477], [-7.162, -0.753, 19.559], [-2.619, -1.377, 19.893], [-8.866, -5.166, 19.9], [-3.939, 2.325, 20.338], [-3.654, -3.487, 20.799], [-2.17, 0.683, 20.745], [-8.441, -2.561, 21.18], [-5.931, -2.355, 21.246], [-4.44, -0.289, 21.352], [-2.7, 3.972, 21.683], [-6.072, -4.879, 21.703]]}}], "notes_on_the_results": {"notes": ["the search could add or remove atoms at the chemical potentials given, as if from a reservoir, and the interface energy includes what that gained; had the two crystals been their only source, with pure elements left over, the same cells would give 2.66 J/m², or less if those elements reacted in turn"]}, "run_times": ["structure search with the learned potential PET-MAD (208 atoms): 910 s on 16 vCPUs (AMD EPYC).", "r²SCAN relaxation in our DFT code (208 atoms): 901 s on 16 vCPUs (Intel Xeon).", "r²SCAN single point in our DFT code (208 atoms): 1,859 s on 16 vCPUs (Intel Xeon)."]}